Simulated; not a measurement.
{"formula": "KCa3SbO6", "space_group": "R-3c", "property": "spin–orbit splittings at the band edges", "method": {"name": "r²SCAN with spin–orbit coupling", "program": "dft", "known_error": "In our tests on 11 semiconductors with no atom heavier than tellurium, r²SCAN's split-off energies were typically 5% under the measured ones (in Carrier and Wei, arXiv:cond-mat/0403409), while its gaps are usually too narrow, and its spin splittings have had only one test against measurement (Sakano et al., arXiv:1205.3005)."}, "notes": ["The bands, and so the gap, were made self-consistent with spin–orbit coupling, with no atom moved.", "The crystal has an inversion, which with time reversal keeps every level twofold, so no band's spins are split.", "Coordinates of k are in the reciprocal axes of the conventional cell.", "The remaining notes are on the crystal's structure and ground state.", "The gap in r²SCAN is typically 20 to 30% too narrow, by our tests."], "values": {"r²SCAN_gap_without_the_coupling_eV": 3.78, "r²SCAN_gap_with_the_coupling_eV": 3.78, "valence_top_at": "near k = (0, 0, 1.25)", "conduction_bottom_at": "Γ", "valence_spin_splitting_meV": 0, "valence_spin_splitting_coefficient_α_eV_Å": 0, "conduction_spin_splitting_meV": 0, "conduction_spin_splitting_coefficient_α_eV_Å": 0}, "structure": {"cell": {"a": 9.339, "c": 11.984}, "sites": [["K", "6a", 0, 0, 0.25], ["Ca", "18e", 0.3494, 0, 0.25], ["Sb", "6b", 0, 0, 0], ["O", "36f", 0.0403, 0.1975, 0.4087]], "relaxed_in": "r²SCAN", "starting_structure": "a guess, made by putting other elements into a known structure and scaling its cell"}, "ground_state": {"method": "r²SCAN", "program": "dft", "energy_above_hull_meV_per_atom": 82, "magnetic_order": "none"}, "notes_on_the_results": {"notes": ["Without the coupling, neither edge is a threefold level that lies clear of the other bands, so no split-off energy is given."]}, "run_times": {"this_property": ["r²SCAN+SOC single point with band energies (22 atoms, 32 k-points, with a search for the band edges over many further k-points): 9 s on 16 vCPUs (AMD EPYC)."]}}